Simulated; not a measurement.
{"formula": "Cd4Te3S", "space_group": "Pmm2", "property": "point defect", "of": {"defect": "F on S's site"}, "method": {"name": "HSE06 supercell at one k-point, with the atoms held where r²SCAN+rVV10 left them after a search in PBEsol, and corrected for its size", "program": "VASP 6.6.1, with our DFT code for the band gap and the permittivities, and pydefect 0.10.1 for the correction", "known_error": "Twenty donors' levels were 0.13 eV from measured ones on average, but the eight deeper than 0.1 eV were 0.3 off and the worst 1.2."}, "notes": ["Charges from +1 to −1 were calculated, in a supercell of 48 atoms whose images lie 11.0 Å apart. There, at one mean-value k-point, away from Γ, VASP relaxed eleven defect structures with PBEsol, and then, with r²SCAN+rVV10, the best at each charge that the defect held. A relaxation stops, often at its first step in the second functional, once it is predicted to gain under 4 meV more in the first or 8 meV in the second, and that gain is counted. One that runs out of steps may have up to 50 meV left. The size correction (after Kumagai and Oba) uses a static permittivity of 10.3 to 10.6 by axis.", "Only the nearest neighbours are listed, so longer bonds may be left out.", "The remaining notes are on the crystal's structure and ground state.", "Without spin–orbit coupling, a narrow gap in r²SCAN+rVV10 of a compound of Sb, Te, Hg or Tl can be too wide as well as too narrow.", "With spin–orbit coupling a gap in r²SCAN+rVV10 is usually too narrow, so it needn't be nearer the real one than the gap without."], "caution": "Some of these results are doubtful; see the notes after them.", "values": {"host_band_gap_eV": 1.35, "stable_charges": [1, -1], "further_charges_may_be_stable": true, "transition_levels": [{"charges": "+1/-1", "above_valence_band_eV": 1.25, "below_conduction_band_eV": 0.1}]}, "structure": {"cell": {"a": 4.493, "b": 9.017, "c": 6.305}, "sites": [["Cd", "1a", 0, 0, 0], ["Cd", "1b", 0, 0.5, 0.0561], ["Cd", "2h", 0.5, 0.2697, 0.4989], ["Te", "1c", 0.5, 0, 0.2673], ["Te", "2g", 0, 0.2628, 0.7653], ["S", "1d", 0.5, 0.5, 0.2623]], "relaxed_in": "r²SCAN+rVV10", "starting_structure": "a calculated one, made by putting other elements into a structure from the Materials Project or the Crystallography Open Database and relaxing it with the learned potential PET-OMat"}, "ground_state": {"method": "r²SCAN+rVV10", "program": "our DFT code", "energy_above_hull_meV_per_atom": 21, "magnetic_order": "none"}, "notes_on_the_results": {"notes": ["VASP then ran HSE06 on three of the defect's structures and on the perfect cell, with the atoms held. Those are the states that were stable in r²SCAN or might become so, and the hybrid hasn't tested any other charge. The valence-band top is the perfect cell's highest level, moved by r²SCAN's step from its k-point to the true top, and the gap of 1.3 eV is HSE06's by our DFT code. These values leave out spin–orbit coupling, which narrows the ground state's gap by 0.18 eV.", "As the Fermi level rises through the gap, the defect's charge goes from +1 to −1. (+1/−1) lies 1.25 eV above the valence-band top and 0.10 eV below the conduction-band bottom. It takes more than one electron at once, but there the charge 0 lies 0.09 eV higher by a hydrogen-like estimate, so near that a negative U isn't shown.", "Counting from the valence-band top, the study from r²SCAN+rVV10's energies, in the same gap, has (+1/−1) at 1.01 eV.", "At a charge of +1, it has 2 Cd at 2.22 Å, where S had 4 Cd at 2.56 to 2.60 Å (of which 2 Cd are now 3.47 to 3.75 Å away), and lies 0.6 Å off the site, and 2 Cd atoms have moved 0.7 to 0.8 Å away from the defect's site. At a charge of −1, it has 3 Cd at 2.20 to 2.72 Å, where S had 4 Cd at 2.56 to 2.60 Å (of which 1 Cd is now 3.41 Å away), and lies 1.2 Å off the site, and one Cd atom has moved 0.9 Å towards the defect's site.", "The level (+1/−1) lies so near the conduction-band bottom that the charge −1 may not be stable.", "The remaining notes are on the crystal's structure and ground state.", "Another structure of this formula, one from Alexandria in space group Pmn2_1, lies 7 meV per atom below the crystal."]}, "run_times": {"this_property": ["Our DFT code, r²SCAN single point, 2 runs (8 atoms): 12 s (140 k-points) and 21 s (36 k-points) on 4 vCPUs (AMD EPYC).", "Our DFT code, r²SCAN single point with band energies, 4 runs (8 atoms): from 11 s (96 k-points, bands at 4 k-points) to 65 s (96 k-points, bands at 108 k-points) on 4 vCPUs, summing to 2.3 min.", "Our DFT code, HSE06 single point (8 atoms, 72 k-points): 81 s on 16 vCPUs (AMD EPYC).", "Our DFT code, r²SCAN DFPT Γ-point phonons, permittivity and Born charges with their ground state (8 atoms, 96 k-points, 350-point k-mesh for the density and further k-points of its own for the field's response): 9.9 min on 4 vCPUs (Intel Xeon Platinum 8488C).", "pydefect, finite-size charge corrections, 12 runs: 2 s each on 4 vCPUs (AMD EPYC), summing to 24 s.", "Its runs, timed or not, include those on the perfect crystal, and the semilocal search for the defect's structures."]}}